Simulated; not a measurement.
{"formula": "LiSr2NH2", "space_group": "Pnma", "property": "phonon spectrum", "method": {"name": "harmonic phonons by finite displacements in r²SCAN", "program": "The DFT code for the forces and phonopy 4.13 for the interpolation, with our own scripts for the force constants and sums", "known_error": "In our tests of r²SCAN on insulators without moments, the highest optical frequency at Γ, without any longitudinal shift, was typically 1.3% from the measured one (91 crystals) and the entropy at 298 K 1.2% (62), with nine in ten within about 6 and 4%, but one soft polar mode was 30% too low."}, "notes": ["The force constants are from frozen waves at 8 distinct wavevectors, on a superlattice that is at least 7 Å across.", "The LO–TO splitting is from Born charges and ε∞ found by perturbation theory with r²SCAN.", "The optical frequencies at Γ are without the shift of the longitudinal modes.", "On a superlattice under 10 Å across the displacements may be off by 5% or more, since it has few of the long waves on which they rest.", "The sums over the modes are given whether or not the crystal survives to each temperature, and leave out anharmonicity and thermal expansion.", "An instability between the calculated wavevectors could be missed, as could a weak one to a uniform strain.", "The Debye temperature is that of a Debye spectrum with the same mean frequency, and can lie far from the usual one, which rests on the sound waves.", "The dispersion's lines are in the reciprocal axes of the conventional cell, and run from Γ up to the wave that doubles the primitive cell. A point with * is interpolated, which is least sure for the lowest branches, and can make a real mode imaginary. At ζ = 0 the longitudinal modes have their shift for that direction. On a superlattice under 10 Å across, a low mode with * can be off by half or more, as one was in our test of HfVGe.", "Wavevectors q are in the reciprocal axes of the conventional cell.", "The remaining notes are on the crystal's structure and ground state.", "The gap in r²SCAN is typically 20 to 30% too narrow, by our tests."], "structure": {"cell": {"a": 7.23, "b": 3.797, "c": 14.646}, "sites": [["Li", "4c", 0.1199, 0.25, 0.2264], ["Sr", "4c", 0.1181, 0.25, 0.916], ["Sr", "4c", 0.1403, 0.25, 0.6043], ["N", "4c", 0.1278, 0.25, 0.0951], ["H", "4c", 0.1149, 0.25, 0.4308], ["H", "4c", 0.3575, 0.25, 0.7722]], "relaxed_in": "r²SCAN", "starting_structure": "a calculated one from the Materials Project"}, "values": {"has_imaginary_modes": false, "highest_frequency_cm-1": 897, "optical_frequencies_at_gamma_cm-1": [25, 53, 55, 69, 71, 85, 97, 97, 99, 103, 104, 106, 109, 110, 111, 135, 139, 183, 185, 189, 191, 222, 227, 244, 257, 263, 263, 264, 272, 275, 293, 295, 295, 328, 329, 330, 332, 333, 337, 351, 365, 453, 456, 502, 517, 525, 541, 606, 626, 634, 638, 641, 657, 670, 677, 699, 736, 743, 751, 754, 760, 762, 764, 776, 778, 830, 852, 874, 875], "highest_longitudinal_frequency_at_gamma_cm-1": 897, "frequencies_at_zone_boundary_cm-1": {"q = (0, 0, 1/2)": [17, 17, 36, 36, 36, 36, 71, 71, 92, 92, 97, 97, 106, 106, 107, 107, 110, 110, 137, 137, 183, 183, 191, 191, 225, 225, 259, 259, 263, 263, 270, 270, 274, 274, 314, 314, 329, 329, 332, 332, 333, 333, 360, 360, 455, 455, 520, 520, 542, 542, 629, 629, 638, 638, 664, 664, 682, 682, 731, 731, 739, 739, 753, 753, 768, 768, 807, 807, 847, 847, 878, 878], "q = (1/2, 0, 0)": [48, 48, 54, 54, 56, 56, 84, 84, 91, 91, 108, 108, 111, 111, 115, 115, 126, 126, 127, 127, 165, 165, 171, 171, 232, 232, 252, 252, 269, 269, 270, 270, 271, 271, 282, 282, 332, 332, 333, 333, 379, 379, 403, 403, 508, 508, 527, 527, 551, 551, 593, 593, 629, 629, 660, 660, 663, 663, 711, 711, 739, 739, 752, 752, 787, 787, 823, 823, 829, 829, 893, 893], "q = (1/2, 0, 1/2)": [51, 51, 53, 53, 54, 54, 83, 83, 91, 91, 110, 110, 110, 110, 117, 117, 122, 122, 129, 129, 165, 165, 171, 171, 238, 238, 243, 243, 270, 270, 270, 270, 271, 271, 285, 285, 332, 332, 333, 333, 380, 380, 403, 403, 509, 509, 522, 522, 551, 551, 599, 599, 629, 629, 655, 655, 663, 663, 715, 715, 739, 739, 752, 752, 791, 791, 814, 814, 836, 836, 892, 892], "q = (0, 1/2, 1/2)": [76, 76, 92, 92, 100, 100, 100, 100, 106, 106, 115, 115, 126, 126, 131, 131, 156, 156, 163, 163, 176, 176, 180, 180, 238, 238, 260, 260, 268, 268, 272, 272, 315, 315, 324, 324, 327, 327, 380, 380, 394, 394, 404, 404, 423, 423, 512, 512, 513, 513, 582, 582, 592, 592, 605, 605, 693, 693, 711, 711, 732, 732, 734, 734, 810, 810, 829, 829, 861, 861, 876, 876], "q = (0, 1/2, 0)": [78, 78, 91, 91, 97, 97, 101, 101, 107, 107, 114, 114, 125, 125, 133, 133, 156, 156, 166, 166, 172, 172, 180, 180, 238, 238, 259, 259, 267, 267, 270, 270, 316, 316, 320, 320, 330, 330, 380, 380, 394, 394, 402, 402, 424, 424, 513, 513, 516, 516, 574, 574, 596, 596, 605, 605, 687, 687, 719, 719, 732, 732, 734, 734, 814, 814, 822, 822, 864, 864, 876, 876], "q = (1/2, 1/2, 0)": [83, 83, 83, 83, 103, 103, 103, 103, 123, 123, 123, 123, 131, 131, 131, 131, 157, 157, 157, 157, 169, 169, 169, 169, 250, 250, 250, 250, 269, 269, 269, 269, 321, 321, 321, 321, 353, 353, 353, 353, 403, 403, 403, 403, 508, 508, 508, 508, 525, 525, 525, 525, 595, 595, 595, 595, 704, 704, 704, 704, 735, 735, 735, 735, 817, 817, 817, 817, 870, 870, 870, 870], "q = (1/2, 1/2, 1/2)": [83, 83, 83, 83, 102, 102, 102, 102, 123, 123, 123, 123, 132, 132, 132, 132, 157, 157, 157, 157, 169, 169, 169, 169, 250, 250, 250, 250, 269, 269, 269, 269, 321, 321, 321, 321, 352, 352, 352, 352, 404, 404, 404, 404, 504, 504, 504, 504, 529, 529, 529, 529, 596, 596, 596, 596, 703, 703, 703, 703, 734, 734, 734, 734, 818, 818, 818, 818, 870, 870, 870, 870]}, "dispersion_cm-1": {"(ζ, 0, 0)": {"ζ = 0": [0, 0, 0, 25, 53, 55, 69, 71, 85, 97, 99, 99, 103, 104, 106, 109, 110, 111, 135, 139, 183, 185, 189, 191, 222, 236, 244, 257, 263, 263, 264, 272, 275, 293, 295, 295, 328, 329, 330, 332, 333, 351, 365, 374, 453, 502, 514, 525, 541, 561, 606, 626, 634, 638, 641, 657, 670, 699, 714, 736, 743, 751, 754, 760, 762, 764, 776, 814, 830, 874, 875, 897], "ζ = 1/4*": [21, 32, 50, 54, 56, 58, 74, 74, 84, 91, 101, 104, 106, 109, 110, 111, 115, 120, 132, 135, 173, 177, 179, 185, 224, 241, 243, 257, 260, 265, 266, 271, 274, 283, 284, 292, 330, 331, 333, 333, 365, 369, 372, 393, 485, 504, 517, 524, 537, 568, 591, 624, 626, 632, 645, 659, 668, 686, 708, 726, 736, 741, 751, 753, 778, 782, 803, 814, 829, 852, 886, 897], "ζ = 1/2": [48, 48, 54, 54, 56, 56, 84, 84, 91, 91, 108, 108, 111, 111, 115, 115, 126, 126, 127, 127, 165, 165, 171, 171, 232, 232, 252, 252, 269, 269, 270, 270, 271, 271, 282, 282, 332, 332, 333, 333, 379, 379, 403, 403, 508, 508, 527, 527, 551, 551, 593, 593, 629, 629, 660, 660, 663, 663, 711, 711, 739, 739, 752, 752, 787, 787, 823, 823, 829, 829, 893, 893]}, "(0, ζ, 0)": {"ζ = 0": [0, 0, 0, 25, 53, 55, 69, 71, 85, 97, 97, 99, 103, 105, 106, 109, 110, 111, 135, 139, 183, 185, 189, 191, 222, 227, 244, 257, 263, 263, 264, 275, 285, 293, 295, 295, 328, 330, 332, 333, 337, 351, 365, 426, 453, 456, 502, 517, 525, 541, 606, 626, 638, 641, 657, 670, 677, 699, 734, 736, 751, 754, 760, 762, 764, 776, 778, 825, 830, 852, 874, 875], "ζ = 1/4*": [33, 61, 64, 67, 77, 83, 94, 95, 99, 104, 111, 116, 121, 121, 125, 126, 129, 141, 142, 150, 175, 175, 179, 180, 237, 248, 250, 262, 264, 264, 294, 295, 297, 300, 303, 311, 321, 341, 345, 347, 370, 381, 394, 424, 432, 435, 503, 516, 521, 528, 573, 586, 616, 620, 624, 635, 686, 688, 713, 739, 739, 742, 746, 779, 795, 802, 802, 832, 848, 856, 858, 870], "ζ = 1/2": [78, 78, 91, 91, 97, 97, 101, 101, 107, 107, 114, 114, 125, 125, 133, 133, 156, 156, 166, 166, 172, 172, 180, 180, 238, 238, 259, 259, 267, 267, 270, 270, 316, 316, 320, 320, 330, 330, 380, 380, 394, 394, 402, 402, 424, 424, 513, 513, 516, 516, 574, 574, 596, 596, 605, 605, 687, 687, 719, 719, 732, 732, 734, 734, 814, 814, 822, 822, 864, 864, 876, 876]}, "(0, 0, ζ)": {"ζ = 0": [0, 0, 0, 25, 53, 55, 69, 71, 85, 97, 97, 99, 103, 104, 106, 109, 110, 111, 135, 139, 183, 185, 189, 192, 222, 227, 257, 258, 263, 263, 264, 272, 275, 293, 295, 320, 328, 329, 332, 333, 334, 337, 351, 365, 453, 456, 517, 525, 541, 541, 626, 634, 636, 641, 657, 670, 677, 699, 700, 736, 743, 751, 754, 760, 764, 776, 778, 830, 835, 852, 875, 881], "ζ = 1/4*": [9, 19, 19, 23, 48, 50, 70, 71, 88, 96, 97, 98, 104, 105, 106, 109, 110, 110, 136, 138, 183, 184, 190, 192, 223, 226, 257, 261, 262, 263, 264, 272, 275, 282, 306, 319, 329, 329, 332, 333, 333, 335, 355, 364, 454, 455, 518, 523, 541, 542, 627, 632, 637, 640, 659, 668, 678, 689, 714, 737, 742, 749, 752, 754, 766, 772, 791, 821, 841, 850, 876, 880], "ζ = 1/2": [17, 17, 36, 36, 36, 36, 71, 71, 92, 92, 97, 97, 106, 106, 107, 107, 110, 110, 137, 137, 183, 183, 191, 191, 225, 225, 259, 259, 263, 263, 270, 270, 274, 274, 314, 314, 329, 329, 332, 332, 333, 333, 360, 360, 455, 455, 520, 520, 542, 542, 629, 629, 638, 638, 664, 664, 682, 682, 731, 731, 739, 739, 753, 753, 768, 768, 807, 807, 847, 847, 878, 878]}}, "density_of_states": {"bin_width_cm-1": 50, "percent_of_modes": [2, 9, 15, 7, 3, 10, 7, 6, 2, 1, 6, 4, 4, 3, 6, 4, 6, 4]}, "mean_frequency_cm-1": 391, "mean_frequency_by_element_cm-1": {"Li": 356, "Sr": 125, "N": 351, "H": 693}, "debye_temperature_of_the_mean_frequency_K": 750, "widest_gap_cm-1": 30, "branch_groups": [{"branches": 24, "range_cm-1": [0, 192], "kinetic_energy_percent": {"Sr": 95}}, {"branches": 48, "range_cm-1": [222, 897], "kinetic_energy_percent": {"H": 50, "Li": 24, "N": 24}}], "zero_point_energy_meV_per_atom": 72.7, "vibrational_free_energy_meV_per_atom": {"50 K": 72, "100 K": 70, "200 K": 60, "298 K": 42, "600 K": -46, "1000 K": -218}, "vibrational_entropy_J_per_K_mol_atoms": {"50 K": 2.0, "100 K": 6.1, "200 K": 14.0, "298 K": 20.5, "600 K": 34.9, "1000 K": 46.9}, "isochoric_heat_capacity_J_per_K_mol_atoms": {"50 K": 3.9, "100 K": 8.4, "200 K": 14.4, "298 K": 18.1, "600 K": 22.6, "1000 K": 24.0}, "isochoric_specific_heat_at_298_K_J_per_g_K": 0.548, "mean_on_site_force_constant_N_per_m": {"Li": 58, "Sr": 100, "N": 114, "H": 30}, "rms_displacement_along_one_axis_at_298_K_Å": {"Li": 0.135, "Sr": 0.103, "N": 0.104, "H": 0.188}, "rms_displacement_along_one_axis_at_0_K_Å": {"Li": 0.09, "Sr": 0.043, "N": 0.064, "H": 0.162}, "rms_displacement_by_axis_at_298_K_Å": {"Li": {"a": 0.136, "b": 0.14, "c": 0.127}, "Sr": {"a": 0.093, "b": 0.09, "c": 0.121}, "N": {"a": 0.105, "b": 0.092, "c": 0.114}, "H": {"a": 0.204, "b": 0.172, "c": 0.186}}}, "ground_state": {"method": "r²SCAN", "program": "dft", "energy_above_hull_meV_per_atom": 46, "magnetic_order": "none"}, "notes_on_the_results": {"notes": ["The zone's boundary is listed only where a wave doubles the cell. The softest mode there has 90% of its kinetic energy on Sr, and moves the atoms mostly along a."]}, "run_times": {"this_property": ["r²SCAN single point (24 atoms, 64 k-points): 23 s on 4 vCPUs (AMD EPYC).", "r²SCAN single point, 97 runs: from 10 s (24 atoms, 64 k-points) to 35 s (48 atoms, 32 k-points) on 16 vCPUs, summing to 36 min.", "r²SCAN DFPT permittivity and Born charges with their ground state (24 atoms, 36 k-points, further k-points of its own for the field's response): 17 s on 16 vCPUs (AMD EPYC).", "phonopy, phonon spectrum and thermal properties from given force constants (24 atoms): 5 s on 4 vCPUs (AMD EPYC).", "phonopy, phonon density of states from given force constants (24 atoms): 2 s on 4 vCPUs (AMD EPYC).", "phonopy, phonon dispersion from given force constants (24 atoms): 2 s on 4 vCPUs (AMD EPYC).", "Together these used 9.8 vCPU-hours."]}}